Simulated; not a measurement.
{"formula": "SrGa2Se4", "space_group": "Cccm", "property": "orbital make-up of the electronic states", "method": {"name": "r²SCAN+rVV10, with Löwdin's projections of the states", "program": "our DFT code", "known_error": "In our tests on 61 crystals, our DFT code and VASP agreed within 0.05 eV on a centre and 1 point on a share nine times in ten, but another choice of orbitals often changes a share by 10 to 60% of itself, and typically moves a centre by 0.1 eV, or by 0.3 for an early metal's d and 0.7 for a metal's p."}, "notes": ["Our DFT code projects the states on free atoms' orbitals, made orthogonal by Löwdin's method, and our own script averages over energy, so counts and shares are approximate.", "A shell's centre is the mean energy of the middle 80% of its filled states, over all its element's atoms, and its marks are the means around their 10% and 90% points. Its count includes its share of the bonds, so a formally empty shell has one too.", "Energies are from the valence-band top, and states are counted down to −17 eV. A shell may have gaps between its marks, so its centre is a mean and needn't be a level. Weight in a distant band can pull a mark far out, and the centre too.", "The shares of the highest filled and the lowest empty state are means over any states that are degenerate with them. Those within 0.3 eV can differ, since a flatter band nearby can outweigh that state.", "The rest of the states lies in shells that aren't named, such as most elements' outer s, or in no orbital, as between the atoms. Most metals' empty p shells aren't projected on, so their neighbours' counts and shares take in part of that weight.", "The empty d shell of Sr is projected on for the shares, and not for the counts.", "The d shell of Sr is wide enough to take in part of the neighbours' states, so its weight in the filled states can be too high.", "These states are calculated without spin–orbit coupling, which would split Se 4p.", "The remaining notes are on the crystal's structure and ground state.", "The gap in r²SCAN+rVV10 is typically 20 to 30% too narrow, by our tests."], "caution": "The crystal's structure or ground state is in some doubt; see the notes after the results.", "structure": {"cell": {"a": 6.26, "b": 10.871, "c": 10.921}, "sites": [["Sr", "4a", 0, 0, 0.25], ["Ga", "8l", 0.0013, 0.2605, 0], ["Se", "8k", 0.25, 0.25, 0.1693], ["Se", "8l", 0.2352, 0.9189, 0]], "relaxed_in": "r²SCAN+rVV10", "starting_structure": "a calculated one from the Materials Project"}, "values": {"filled_shells": {"Ga 4s": {"electrons_per_atom": 1.0, "centre_eV": -6.64, "lower_mark_eV": -13.1, "upper_mark_eV": -3.9}, "Ga 4p": {"electrons_per_atom": 1.7, "centre_eV": null, "lower_mark_eV": null, "upper_mark_eV": -1.3}, "Se 4p": {"electrons_per_atom": 4.7, "centre_eV": -1.86, "lower_mark_eV": -4.8, "upper_mark_eV": -0.5}}, "shares_within_0.3_eV_of_the_valence_band_top_percent": {"Se 4p": 94, "Ga 4p": 2, "Sr 4d": 2, "the rest": 2}, "shares_within_0.3_eV_of_the_conduction_band_bottom_percent": {"Ga 4s": 47, "Se 4p": 30, "Sr 4d": 18, "Ga 4p": 1, "the rest": 4}, "shares_of_the_highest_filled_state_percent": {"Se 4p": 95, "Sr 4d": 2, "Ga 4p": 1, "the rest": 2}, "shares_of_the_lowest_empty_state_percent": {"Ga 4s": 49, "Se 4p": 28, "Sr 4d": 19, "the rest": 4}}, "ground_state": {"method": "r²SCAN+rVV10", "program": "our DFT code", "energy_above_hull_meV_per_atom": 5, "magnetic_order": "none"}, "notes_on_the_results": {"notes": ["Part of Ga 4p lies far down, among the s bands, which pull its lower mark down to −12.5 eV, and can pull its centre too, which comes out at −5.51 eV, so neither is given as a value.", "The remaining notes are on the crystal's structure and ground state.", "The crystal lies 5 meV per atom above another structure of this formula, one from OQMD in space group Fddd."]}, "run_times": {"this_property": ["Our DFT code, r²SCAN+rVV10 single point with density of states, 2 runs (14 atoms, 75 k-points, 500-point k-mesh for the density of states): 28 to 29 s each on 16 vCPUs (AMD EPYC).", "Of these, the runs added for the analysis of the shells (methods run: r²SCAN+rVV10) used 7.7 vCPU-minutes.", "Of these, the runs added for the analysis of the band edges (methods run: r²SCAN+rVV10) used 7.5 vCPU-minutes.", "A calculation may also rest on runs that weren't added for it."]}}